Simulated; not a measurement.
{"formula": "BiP4O12", "space_group": "C2/c", "property": "relaxed structure and formation energy", "method": {"name": "r²SCAN", "program": "dft", "known_error": "On oxides and halides in our tests, it missed measured formation enthalpies by 0.07 eV per atom and volumes by 1% on average. Its competing phases and elements may have used any of our builds. Put on one zero, their energies agreed within 0.13 meV per atom in nine of ten, but about one magnetic run in fifty ended in another state."}, "notes": ["A learned potential took the relaxation's first steps, and DFT finished it. No distortion of lower symmetry was looked for, except any that an order of spins or orbitals brings, so the crystal may be unstable against one.", "The values with spin–orbit coupling rest on a further run, with no atom moved and the spins started along c. All the others leave it out. In our tests on four compounds of Pb, formation energies lay 0.12 eV per atom below measured enthalpies on average without the coupling, and 0.03 below with it.", "Without spin–orbit coupling, which lowers free atoms of Tl, Pb, Bi and Po, the cohesive energy is too high.", "A label such as P1 counts that element's sites, in the structure's order.", "The formation energy is relative to rhombohedral Bi, black P (measured enthalpies usually start from red P or else from white P, which lies higher) and O₂ molecules.", "The relaxed crystal is itself among the listed phases, one from the Materials Project.", "Its gap is called direct or indirect in the zone of the magnetic cell, which is twice as large as the crystal's primitive cell and folds its bands.", "r²SCAN can choose the wrong magnetic order, or give one to a crystal that really has none."], "caution": "Some of these results are doubtful; see the notes after them.", "values": {"formation_energy_eV_per_atom": -2.045, "energy_above_hull_meV_per_atom": 58, "cohesive_energy_eV_per_atom": 4.98, "band_gap_eV": 0.21, "gap_is_direct": false, "least_direct_gap_eV": 0.24, "density_g_per_cm3": 4.0, "volume_Å3_per_atom": 12.83, "magnetic_order": "antiferromagnetic", "kind_of_order_is_decided_in_this_method": true, "net_moment_μB_per_formula_unit": 0.0, "formation_energy_with_spin_orbit_eV_per_atom": -2.01, "band_gap_with_spin_orbit_eV": 0.22, "dimensions_of_bonding": 3, "is_polar": false, "nearest_neighbours_Å": {"P–O": 1.48, "Bi–O": 2.31}, "neighbours": {"Bi": "8 O at 2.31 to 2.42 Å", "P1 and P2": "4 O at 1.48 to 1.60 Å", "O1, O2, O3 and O4": "1 P at 1.48 to 1.51 Å and 1 Bi at 2.31 to 2.42 Å (P–O–Bi 125 to 144°)", "O5 and O6": "2 P at 1.58 to 1.60 Å (128 to 133° apart)"}, "lowest_mixture_of_other_formulas": [{"formula": "BiP5O14", "space_group": "Pnma", "share_of_atoms": 0.588, "formation_energy_eV_per_atom": -2.166, "structure_is_from": "the Materials Project"}, {"formula": "BiP3O9", "space_group": "P2_1/c", "share_of_atoms": 0.382, "formation_energy_eV_per_atom": -2.166, "structure_is_from": "the Materials Project"}, {"formula": "O2", "space_group": "C2/m", "share_of_atoms": 0.029, "formation_energy_eV_per_atom": -0.028, "structure_is_from": "the Materials Project"}], "energy_above_that_mixture_meV_per_atom": 58}, "structure": {"cell": {"a": 16.011, "b": 7.117, "c": 9.341, "beta": 124.94}, "sites": [["Bi", "4e", 0, 0.2095, 0.25], ["P", "8f", 0.1399, 0.4725, 0.1224], ["P", "8f", 0.1452, 0.1319, 0.6901], ["O", "8f", 0.0647, 0.4871, 0.4332], ["O", "8f", 0.0617, 0.0576, 0.6989], ["O", "8f", 0.1234, 0.3037, 0.1996], ["O", "8f", 0.1373, 0.1111, 0.5223], ["O", "8f", 0.1569, 0.3501, 0.7403], ["O", "8f", 0.2487, 0.4491, 0.1534]], "relaxed_in": "r²SCAN", "before_relaxation": {"source": "a calculated one from the Materials Project", "space_group": "C2/c", "cell": {"a": 16.426, "b": 7.186, "c": 9.6, "beta": 125.41}, "sites": [["Bi", "4e", 0, 0.2065, 0.25], ["P", "8f", 0.1387, 0.4672, 0.1193], ["P", "8f", 0.1463, 0.1377, 0.6945], ["O", "8f", 0.066, 0.4882, 0.433], ["O", "8f", 0.0687, 0.0653, 0.7155], ["O", "8f", 0.1188, 0.2999, 0.1909], ["O", "8f", 0.1333, 0.109, 0.5263], ["O", "8f", 0.1579, 0.3574, 0.7389], ["O", "8f", 0.2462, 0.438, 0.1524]]}}, "notes_on_the_results": {"notes": ["The hull is built from a list of measured and predicted phases of these elements, in the same method. Most of those were relaxed by a learned potential and then loosely by DFT, which in a few left the potential's cell as it was. Unlike the crystal, the competing phases and elements weren't searched for opposed orders of spins that no one atom holds, which could lower some of them.", "Through its 8 O, Bi shares corners with 8 P. Through its 4 O, each P shares corners with 2 Bi and 2 P (P–O–P 128 to 133°).", "Learned potentials relaxed some other structures of this formula and put them higher, and DFT didn't calculate them, so one may still be lower. The nearest are in space groups P2_1/c, P2_1 and C222_1, and are estimated to lie about 10, 15 and 25 meV per atom higher.", "Each spin is spread over several atoms or lies between them. The spin density's absolute value adds up to 1.03 μB per formula unit, and the moments within atomic spheres, without their signs, to 0.68. The state that counts as parallel spins has a net moment of 1.00 μB per formula unit.", "Spin–orbit coupling changes the gap by at most a third, and on average narrows the direct gaps by under a third of the least one, so the bands are taken not to be inverted by it. Its band edges weren't searched for again with spin–orbit coupling, so its gap with that may be too wide.", "In r²SCAN, a gap as narrow as this crystal's is often half the real one, or less.", "By the formula's charges, its Bi has a partly filled s shell, so in the real crystal those ions may split into two valences, and have no moments. In our tests the lowest forms of BaBiO₃, SrBiO₃ and BiO₂ had two Bi sites and no moments."]}, "run_times": {"relaxation_and_ground_state": ["The learned potential PET-MAD, first guess at the structure, which DFT may not use (34 atoms): 19 s on 4 vCPUs (AMD EPYC).", "r²SCAN single point, 21 runs: from 6 s (34 atoms, 36 k-points, light settings) to 3.4 min (68 atoms, 120 k-points, spin-polarised) on 16 vCPUs, summing to 16 min.", "r²SCAN single point, 16 runs (spin-polarised, light settings): from 10 s (34 atoms, 16 k-points) to 1.9 min (68 atoms, 8 k-points) on 4 vCPUs, summing to 16 min.", "r²SCAN relaxation, 3 runs (34 atoms): from 16 s (96 k-points, 2 steps) to 33 s (45 k-points, spin-polarised, 8 steps) on 16 vCPUs (AMD EPYC), summing to 67 s.", "r²SCAN single point with band energies, 3 runs (68 atoms, spin-polarised): from 26 s (18 k-points, bands at 12 k-points) to 2.5 min (48 k-points, bands at 35 k-points) on 16 vCPUs, summing to 4.8 min.", "r²SCAN+SOC single point with band energies (68 atoms, 18 k-points, bands at 12 k-points): 57 min on 16 vCPUs (Intel Xeon).", "Together these used 22 vCPU-hours."]}}